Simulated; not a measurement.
{"formula": "Sc2Te3", "space_group": "P-31c", "property": "Seebeck coefficient against doping and temperature", "of": {"carriers": "holes"}, "method": {"name": "Boltzmann equation at a constant relaxation time, on r²SCAN's bands with spin–orbit coupling and without rVV10", "program": "The DFT code and BoltzTraP2 26.3.1", "known_error": "In our tests on 18 doped crystals with gaps under 1 eV in r²SCAN, it missed 76 measured coefficients by 24 μV/K in the median, and nine in ten by under 100. Our checks add no k-points between the lines that a note describes, so a value can occasionally be off by several times what they show, above all where many bands cross near an edge, as in a supercell."}, "notes": ["The undoped values hang on the gap, and the coefficient above all on the assumption that electrons and holes have the same relaxation time.", "Each mass is that of one parabolic band with as many holes and the same conductivity or Seebeck coefficient. Those are of the holes alone, and count the undoped crystal's own among them.", "The values without an axis are for grains of all orientations side by side.", "While one sign of carrier conducts, the coefficient depends on how the relaxation time changes with energy, and not on its length. The second set of values has scattering in proportion to the density of states, which in doped crystals missed measurements by more, nearly always falling short, and sometimes had the wrong sign.", "The highest power factor is sought among the dopings of 10¹⁷ to 10²¹ per cm³ that give the coefficient the carriers' own sign, and leave the Fermi level within 0.5 eV of the gap.", "Doping only moves the Fermi level in the static crystal's bands, which is crude at 10²¹ per cm³. Phonon drag and polarons are left out, and whether the crystal can be so doped or so heated isn't calculated.", "The remaining notes are on the crystal's structure and ground state.", "The ground state's band edges weren't searched for again with spin–orbit coupling, so its gap with that may be too wide. The ground state's two gaps alone don't show whether spin–orbit coupling has inverted the bands.", "With spin–orbit coupling a gap in r²SCAN+rVV10 is usually too narrow, unless the bands are inverted, so it needn't be nearer the real one than the gap without."], "caution": "Some of these results are doubtful; see the notes after them.", "structure": {"cell": {"a": 7.139, "c": 13.571}, "sites": [["Sc", "2b", 0, 0, 0], ["Sc", "2c", "1/3", "2/3", 0.25], ["Sc", "4f", "1/3", "2/3", 0.5077], ["Te", "12i", 0.0058, 0.3346, 0.1251]], "relaxed_in": "r²SCAN+rVV10", "starting_structure": "a calculated one from the Open Quantum Materials Database"}, "values": {"net_doping_per_cm3": [1e+18, 1e+19, 1e+20, 1e+21], "seebeck_coefficient_microvolt_per_K": {"300 K": [277, 159, 52, null], "600 K": [140, 167, 100, null], "900 K": [115, 125, 129, null]}, "seebeck_coefficient_with_scattering_by_density_of_states_microvolt_per_K": {"300 K": [226, 91, 18, null], "600 K": [163, 138, 44, null], "900 K": [128, 122, 68, null]}, "seebeck_coefficient_by_axis_microvolt_per_K": {"a": {"300 K": [263, 152, 52, null], "600 K": [118, 154, 100, null], "900 K": [101, 113, 129, null]}, "c": {"300 K": [326, 178, 52, null], "600 K": [203, 201, 99, null], "900 K": [154, 157, 128, null]}}, "conductivity_over_relaxation_time_1e18_per_ohm_m_s": {"300 K": [0.16, 1.2, 9.5, null], "600 K": [1.4, 1.8, 9.0, null], "900 K": [3.9, 4.2, 8.9, null]}, "conductivity_over_relaxation_time_by_axis_1e18_per_ohm_m_s": {"a": {"300 K": [0.19, 1.4, 10, null], "600 K": [1.5, 2.0, 9.5, null], "900 K": [4.3, 4.6, 9.5, null]}, "c": {"300 K": [0.11, 0.97, 8.6, null], "600 K": [1.1, 1.5, 8.1, null], "900 K": [3.2, 3.5, 7.8, null]}}, "undoped_seebeck_coefficient_microvolt_per_K": {"300 K": 212, "600 K": 135, "900 K": 114}, "undoped_seebeck_coefficient_with_scattering_by_density_of_states_microvolt_per_K": {"300 K": 290, "600 K": 165, "900 K": 129}, "undoped_seebeck_coefficient_by_axis_microvolt_per_K": {"a": {"300 K": 186, "600 K": 112, "900 K": 99}, "c": {"300 K": 314, "600 K": 201, "900 K": 154}}, "undoped_conductivity_over_relaxation_time_1e18_per_ohm_m_s": {"300 K": 0.082, "600 K": 1.3, "900 K": 3.9}, "undoped_conductivity_over_relaxation_time_by_axis_1e18_per_ohm_m_s": {"a": {"300 K": 0.098, "600 K": 1.5, "900 K": 4.3}, "c": {"300 K": 0.051, "600 K": 1.0, "900 K": 3.2}}, "undoped_carriers_of_each_sign_per_cm3": {"300 K": 5.2e+17, "600 K": 1e+19, "900 K": 3.6e+19}, "fermi_level_below_the_valence_band_top_eV": {"300 K": [-0.02, 0.05, 0.22, null], "600 K": [0.01, 0.04, 0.2, null], "900 K": [0.06, 0.07, 0.18, null]}, "conductivity_mass_in_electron_masses": {"300 K": [0.21, 0.23, 0.3, null], "600 K": [0.26, 0.26, 0.31, null], "900 K": [0.31, 0.31, 0.34, null]}, "seebeck_mass_in_electron_masses": {"300 K": [0.27, 0.31, 0.38, null], "600 K": [0.34, 0.35, 0.39, null], "900 K": [0.38, 0.39, 0.41, null]}, "highest_power_factor_over_relaxation_time_1e10_W_per_m_K2_s": {"300 K": 3.3, "600 K": 9.2, "900 K": 16}, "doping_at_that_power_factor_per_cm3": {"300 K": 2e+19, "600 K": 7e+19, "900 K": 2e+20}, "seebeck_coefficient_at_that_power_factor_microvolt_per_K": {"300 K": 115, "600 K": 116, "900 K": 108}, "gap_of_these_bands_eV": 0.18}, "ground_state": {"method": "r²SCAN+rVV10", "program": "dft", "energy_above_hull_meV_per_atom": 0, "magnetic_order": "none"}, "notes_on_the_results": {"notes": ["The undoped crystal's own electrons and holes change the coefficient by 10 μV/K or more up to 10¹⁸ per cm³ at 300 K, up to 10¹⁹ at 600 K and up to 10²⁰ at 900 K, and the second set's often at heavier doping and lower temperature too. Those values hang on the gap, and on giving electrons and holes the same relaxation time. r²SCAN usually makes a gap too narrow. HSE06 gives these bands a gap of 0.54 eV.", "The bands have a gap of 0.18 eV, against a gap of 0.49 eV without spin–orbit coupling.", "The sums count the calculated bands' states within 1.2 eV of the band edges, with BoltzTraP2's limit on the Fermi function's argument (fd._FD_XMAX) set to 60. For the second set, our script finds the mean squared velocity at each energy in bins of 0.005 meV, on up to eight randomly shifted k-meshes.", "BoltzTraP2 interpolated the bands from 1,162 k-points that symmetry leaves distinct, and misses further points near the edges by about 1 meV. The crystal's lattice planes lie up to 13.6 Å apart, so each k-point near a band edge was put on a line of 16 across the zone, at right angles to those planes. As a check, the sums were repeated with lines of half as many, and with a Fourier series that is smoother from one line to the next, and on a coarser mesh of the interpolated bands, each time with other random shifts. That changes the given tables of Seebeck coefficients and conductivities by 5% or less, with a coefficient's size taken as at least 86 μV/K and at most 500.", "A null Seebeck coefficient at one doping is where the Fermi level would lie over 0.5 eV beyond the gap, which wasn't calculated.", "The remaining notes are on the crystal's structure and ground state.", "In r²SCAN+rVV10, a gap as narrow as this crystal's is often half the real one, or less."]}, "run_times": {"this_property": ["r²SCAN single point, 2 runs (20 atoms): 21 s (32 k-points) and 22 s (75 k-points) on 4 vCPUs (AMD EPYC).", "r²SCAN single point with band energies, 3 runs (20 atoms, 48 k-points): from 12 s (bands at 21 k-points) to 16 s (bands at 36 k-points) on 16 vCPUs (AMD EPYC), summing to 42 s.", "r²SCAN+SOC single point with band energies, 5 runs (20 atoms, 48 k-points): from 30 s (bands at 3 k-points) to 3.7 min (bands at 67 k-points) on 16 vCPUs (Intel Xeon), summing to 10 min.", "r²SCAN+SOC single point with band energies, 7 runs (20 atoms, 48 k-points): from 2.5 min (bands at 138 k-points) to 3.9 min (bands at 137 k-points) on 16 vCPUs (Intel Xeon), summing to 22 min.", "BoltzTraP2, band interpolation and Boltzmann transport, 4 runs (20 atoms, 17 bands): from 12 s to 27 s (both of those: 1,162 irreducible k-points) on 4 vCPUs (AMD EPYC), summing to 71 s.", "Together these used 8.9 vCPU-hours."]}}